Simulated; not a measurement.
{"formula": "BiCu3Se3", "space_group": "R-3", "property": "band gap under pressure", "method": {"name": "r²SCAN, from cells of slightly less and more volume with the shape and atoms relaxed, at 0 K", "program": "dft", "known_error": "In our tests of r²SCAN on nine mostly stiff crystals without moments, the gap's dE/d ln V was on average 1.0 eV from the measured one and its dE/dP 7 meV per GPa, though a soft crystal's error per GPa can be many times that."}, "notes": ["The remaining notes are on the crystal's structure and ground state.", "The ground state's two gaps alone don't show whether spin–orbit coupling has inverted the bands.", "r²SCAN puts Cu's and Ag's filled d levels too high, so such a compound's gap is typically 0.6 to 1.1 eV too narrow, and can close.", "With spin–orbit coupling a gap in r²SCAN is usually too narrow, unless the bands are inverted, so it needn't be nearer the real one than the gap without."], "caution": "Some of these results are doubtful; see the notes after them.", "values": {"gap_slope_with_pressure_meV_per_GPa": null, "gap_slope_with_log_volume_eV": null, "least_direct_gap_slope_with_log_volume_eV": null, "hydrostatic_bulk_modulus_GPa": 41.6}, "structure": {"cell": {"a": 7.018, "c": 20.697}, "sites": [["Bi", "6c", 0, 0, 0.1538], ["Cu", "18f", 0.0098, 0.2996, 0.9612], ["Se", "18f", 0.0052, 0.3554, 0.0803]], "relaxed_in": "r²SCAN", "starting_structure": "a calculated one from the Alexandria database"}, "ground_state": {"method": "r²SCAN", "program": "dft", "energy_above_hull_meV_per_atom": 67, "band_gap_eV": 0.82, "band_gap_with_spin_orbit_eV": 0.34, "magnetic_order": "none"}, "notes_on_the_results": {"notes": ["With 2% less and more volume (steps of 0.02 in ln V), and the shape and atoms relaxed, the pressure changes by +0.97 and −0.70 GPa, which is a bulk modulus of 41.6 GPa. Each 1% of volume changes a by 0.31% and c by 0.38%.", "The r²SCAN gap changes by −18 meV when squeezed and by +43 meV when stretched. Those make no single slope. The squeezed side alone gives a dE/d ln V of 0.88 eV and the stretched side 2.13, and neither counts as a result.", "The least direct gap changes by −16 meV when squeezed and by +33 meV when stretched. Those make no single slope. The squeezed side alone gives a dE/d ln V of 0.82 eV and the stretched side 1.66, and neither counts as a result.", "Spin–orbit coupling more than halves the gap in r²SCAN, so these values, which leave it out, may be far off.", "The remaining notes are on the crystal's structure and ground state.", "Another structure of this formula, one built by analogy in space group P2_12_12_1, lies 17 meV per atom below the crystal."]}, "run_times": {"this_property": ["r²SCAN relaxation in a fixed cell, 7 runs (14 atoms, 162 k-points): from 10 s (2 steps) to 33 s (6 steps) on 16 vCPUs (AMD EPYC), summing to 2.5 min.", "r²SCAN single point with band energies (14 atoms, 98 k-points, bands at 40 k-points): 10 s on 16 vCPUs (AMD EPYC).", "r²SCAN single point with band energies, 2 runs (14 atoms, 98 k-points): 22 s (bands at 19 k-points) and 22 s (bands at 18 k-points) on 4 vCPUs (AMD EPYC).", "Together these used 46 vCPU-minutes."]}}